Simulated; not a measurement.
{"formula": "LaTc2Al2B", "space_group": "P4/mmm", "property": "plasma frequency and Fermi velocity", "method": {"name": "r²SCAN", "program": "The DFT code and BoltzTraP2 26.3.1", "known_error": "In our tests on 28 metals, its plasma frequencies missed the measured ones by 13% in the median and were mostly too high, most of all in the magnets Fe and FeSn, at 1.7 and 2.6 times the measured."}, "notes": ["BoltzTraP2 interpolated the bands from 468 irreducible k-points. The sums over the Fermi surface are at 300 K, without spin–orbit coupling. The plasma frequency is Drude's, unscreened. All electrons are taken to have one mean free path λ, which isn't calculated. Correlations that make electrons heavier are left out.", "These are the figures of the magnetic order that is given, and can change much with that order."], "caution": "The crystal's structure or ground state is in some doubt; see the notes after the results.", "values": {"plasma_frequency_eV": 3.2, "rms_fermi_velocity_1e5_m_per_s": 3.57, "resistivity_times_mean_free_path_1e-16_ohm_m2": 19.0, "lowest_plasma_frequency_eV": 3.14, "highest_plasma_frequency_eV": 3.23, "resistivity_times_mean_free_path_along_best_axis_1e-16_ohm_m2": 17.1, "resistivity_times_mean_free_path_along_worst_axis_1e-16_ohm_m2": 24.6, "spin_polarisation_of_current_percent": -9}, "structure": {"cell": {"a": 4.275, "c": 5.696}, "sites": [["La", "1a", 0, 0, 0], ["Tc", "2e", 0, 0.5, 0.5], ["Al", "2h", 0.5, 0.5, 0.2471], ["B", "1b", 0, 0, 0.5]], "relaxed_in": "r²SCAN", "starting_structure": "a calculated one from the Alexandria database"}, "ground_state": {"method": "r²SCAN", "program": "dft", "energy_above_hull_meV_per_atom": 1, "magnetic_order": "ferromagnetic", "kind_of_order_is_decided_in_this_method": false}, "notes_on_the_results": {"notes": ["The plasma frequency is 3.23 eV in the ab plane and 3.14 along c, with a root mean square of 3.20.", "The resistivity times λ is 17.1 × 10⁻¹⁶ Ω m² in the ab plane and 24.6 along c, with a harmonic mean of 19.0.", "The mean plasma frequency is 2.16 eV for the majority spin and 2.36 eV for the minority spin, which add in squares. In these sums the two spins have 0.25 and 0.28 states per eV and atom, with root-mean-square velocities of 3.53 and 3.61 × 10⁵ m/s. With one relaxation time, the current's spin polarisation is 9%, in favour of the minority spin.", "The remaining notes are on the crystal's structure and ground state.", "The magnetic order is undecided, since the lowest states are too close to rank with confidence. DFT often gives a metal weak moments that the real one lacks, so this one's may not be real."]}, "run_times": {"this_property": ["r²SCAN single point with band energies (6 atoms, 768 k-points, bands at 84 k-points, spin-polarised): 47 s on 4 vCPUs (Intel Xeon).", "r²SCAN single point with band energies, 4 runs (6 atoms, 768 k-points, spin-polarised): from 12 s (bands at 468 k-points) to 47 s (bands at 320 k-points) on 16 vCPUs (Intel Xeon), summing to 93 s.", "BoltzTraP2, band interpolation and Boltzmann transport, 3 runs (6 atoms, 10 bands): from 7 s (189 irreducible k-points) to 9 s (468 irreducible k-points) on 4 vCPUs (AMD EPYC), summing to 24 s.", "Together these used 30 vCPU-minutes."]}}